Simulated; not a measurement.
{"formula": "C13H12N4O", "space_group": "P2_1", "property": "spin–orbit splittings at the band edges", "method": {"name": "r²SCAN with spin–orbit coupling", "program": "dft", "known_error": "In our tests on 11 semiconductors with no atom heavier than tellurium, r²SCAN's split-off energies were typically 5% under the measured ones (in Carrier and Wei, arXiv:cond-mat/0403409), while its gaps are usually too narrow, and its spin splittings have had only one test against measurement (Sakano et al., arXiv:1205.3005)."}, "notes": ["The bands, and so the gap, were made self-consistent with spin–orbit coupling, with no atom moved.", "Coordinates of k are in the reciprocal axes of the conventional cell.", "The remaining notes are on the crystal's structure and ground state.", "In a crystal of molecules, the gap in r²SCAN+rVV10 was typically 35 to 45% narrower than by G₀W₀ in our tests."], "caution": "The crystal's structure or ground state is in some doubt; see the notes after the results.", "structure": {"cell": {"a": 4.239, "b": 8.199, "c": 16.031, "beta": 93.09}, "sites": [["C", "2a", 0.0553, 0, 0.2548], ["C", "2a", 0.0107, 0.4218, 0.0619], ["C", "2a", 0.0474, 0.5121, 0.5916], ["C", "2a", 0.1009, 0.5738, 0.6719], ["C", "2a", 0.1887, 0.584, 0.5244], ["C", "2a", 0.1794, 0.1553, 0.7106], ["C", "2a", 0.3281, 0.5785, 0.1304], ["C", "2a", 0.2785, 0.2534, 0.785], ["C", "2a", 0.2992, 0.7081, 0.6848], ["C", "2a", 0.3076, 0.4621, 0.8724], ["C", "2a", 0.3888, 0.7169, 0.5376], ["C", "2a", 0.4434, 0.7787, 0.618], ["C", "2a", 0.5127, 0.7226, 0.1473], ["H", "2a", -0.0764, 0.1612, 0.6979], ["H", "2a", 0.1496, 0.0957, 0.216], ["H", "2a", 0.1113, 0.9097, 0.4191], ["H", "2a", 0.1402, 0.5356, 0.4621], ["H", "2a", 0.151, 0.8848, 0.9895], ["H", "2a", 0.2482, 0.9193, 0.2758], ["H", "2a", 0.2442, 0.0285, 0.7211], ["H", "2a", 0.2553, 0.5813, 0.8967], ["H", "2a", 0.2906, 0.1983, 0.6545], ["H", "2a", 0.3416, 0.758, 0.7471], ["H", "2a", 0.398, 0.381, 0.3706], ["H", "2a", 0.5065, 0.7715, 0.4861], ["O", "2a", 0.15, 0.5702, 0.0573], ["N", "2a", 0.0921, 0.3456, 0.13], ["N", "2a", 0.1666, 0.4072, 0.7994], ["N", "2a", 0.2999, 0.4479, 0.1756], ["N", "2a", 0.4975, 0.8538, 0.0935]], "relaxed_in": "r²SCAN+rVV10", "starting_structure": "a measured one from the Crystallography Open Database"}, "values": {"r²SCAN_gap_without_the_coupling_eV": 3.74, "r²SCAN_gap_with_the_coupling_eV": 3.74, "valence_top_at": "near k = (0.5, 0.42, −0.5)", "conduction_bottom_at": "near k = (0.04, 0, −0.08)", "valence_spin_splitting_meV": 0, "conduction_spin_splitting_meV": 0}, "ground_state": {"method": "r²SCAN+rVV10", "program": "dft", "energy_above_hull_meV_per_atom": 241, "magnetic_order": "none"}, "notes_on_the_results": {"notes": ["Without the coupling, neither edge is a threefold level that lies clear of the other bands, so no split-off energy is given.", "Spins at the valence edge: the band's two branches lie within 1 meV of each other. The edge lies 0.064 Å⁻¹ from the zone-boundary point k = (0.5, 0.5, −0.5), where time reversal makes them meet, and 7.5 meV higher than the band there. That is more than the splitting, so the edge has been moved by something else, and no linear coefficient describes it.", "Spins at the conduction edge: the band's two branches lie within 1 meV of each other. The edge lies 0.068 Å⁻¹ from Γ, where time reversal makes them meet, and 3.1 meV lower than the band there. That is more than the splitting, so the edge has been moved by something else, and no linear coefficient describes it.", "The remaining notes are on the crystal's structure and ground state.", "Its volume ends 7% smaller and its cell's a ends 8% shorter than in the measured structure from which it began. The calculation leaves out thermal and zero-point expansion."]}, "run_times": {"this_property": ["r²SCAN single point, 2 runs (60 atoms): 13 s (16 k-points) and 20 s (80 k-points) on 16 vCPUs (Intel Xeon).", "r²SCAN single point with band energies, 3 runs (60 atoms, 16 k-points): from 12 s (bands at 9 k-points) to 39 s (bands at 53 k-points) on 16 vCPUs (Intel Xeon), summing to 66 s.", "r²SCAN+SOC single point with band energies (60 atoms, 16 k-points, with a search for the band edges over many further k-points): 2.4 min on 16 vCPUs (Intel Xeon).", "Together these used 64 vCPU-minutes."]}}